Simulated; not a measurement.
{"formula": "ZnSb", "space_group": "Pbca", "property": "sound speeds, the Debye temperature, and rough estimates of the thermal conductivity", "method": {"name": "Christoffel's equation for sound, starting from the crystal as relaxed in LDA", "program": "dft", "run_in": "LDA", "by_quantity": ["Debye temperature, longitudinal speed of sound, transverse speed of sound: LDA, from the elastic constants"], "in_general": "The elastic constants, from strained cells in the ground state's own method, give the speeds and the Debye temperature. Cahill's model gives the conductivity of a glass, and Slack's formula a rough one for the crystal, with no scattering calculated and the anharmonicity guessed from Poisson's ratio. In our test on 51 measured crystals, with r²SCAN's elastic constants, Slack's was typically off by a factor of 2.6, either way. The ground state's own program gives the stresses. Our own scripts fit the elastic constants to them, and apply the published formulas."}, "structure": {"cell": {"a": 6.092, "b": 7.574, "c": 7.97}, "sites": [["Zn", "8c", 0.0389, 0.1035, 0.1257], ["Sb", "8c", 0.1428, 0.5849, 0.8892]], "relaxed_in": "LDA", "starting_structure": "a measured one from the Crystallography Open Database"}, "values": {"longitudinal_sound_speed_of_a_polycrystal_in_km/s": 4.0, "shear_sound_speed_of_a_polycrystal_in_km/s": 2.27, "Debye_mean_of_the_sound_speeds_in_km/s": 2.51, "highest_sound_speed_in_any_direction_in_km/s": 4.22, "lowest_sound_speed_in_any_direction_in_km/s": 1.79, "acoustic_impedance_of_a_polycrystal_in_MRayl": 27.1, "Debye_temperature_from_the_elastic_constants_in_K": 263, "least_lattice_thermal_conductivity_at_300_K_by_Cahill's_model_in_W/(m_K)": 0.56, "lattice_thermal_conductivity_at_300_K_by_Slack's_formula_in_W/(m_K)": 3.3}, "notes_on_the_results": {"notes": ["Sound, from the elastic constants by the DFT code's LDA: in a polycrystal 4.00 km/s lengthwise and 2.27 in shear, from a bulk modulus of 61.9 GPa, a shear modulus of 34.9 GPa and a density of 6.76 g/cm³. Its acoustic impedance is 27.1 MRayl.", "The three waves' speeds in km/s are 4.00, 2.64 and 2.35 along a; 4.19, 2.35 and 1.79 along b; 3.98, 2.64 and 1.79 along c. Over all directions they range from 1.79 to 4.22.", "Debye temperature: 263 K, from a mean speed of 2.51 km/s, which is over the single crystal's directions and weights the slowest waves most.", "Cahill's model gives 0.56 W/(m K) at 300 K for the conductivity that its lattice would have as a glass, which is roughly the least that it could have.", "Slack's formula gives 3.3 W/(m K) at 300 K, for 16 atoms in the primitive cell and a Grüneisen parameter of 1.56, which is only guessed from Poisson's ratio, 0.26. No scattering of phonons was calculated."]}, "run_times": {"this_calculation": ["LDA relaxation in a fixed cell for the elastic constants, 6 runs (16 atoms, 891 k-points): from 1.9 min (5 steps) to 3.7 min (6 steps) on 16 vCPUs (AMD EPYC), summing to 16 min."]}}